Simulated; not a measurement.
{"formula": "Cu4TeSe5", "space_group": "Pmmn", "property": "plasma frequency and Fermi velocity", "method": {"name": "r²SCAN", "program": "The DFT code and BoltzTraP2 26.3.1", "known_error": "In our tests on 28 metals, its plasma frequencies missed the measured ones by 13% in the median and were mostly too high, most of all in the magnets Fe and FeSn, at 1.7 and 2.6 times the measured."}, "notes": ["BoltzTraP2 interpolated the bands from 588 irreducible k-points. The sums over the Fermi surface are at 300 K, without spin–orbit coupling. The plasma frequency is Drude's, unscreened. All electrons are taken to have one mean free path λ, which isn't calculated. Correlations that make electrons heavier are left out."], "values": {"plasma_frequency_eV": 2.91, "rms_fermi_velocity_1e5_m_per_s": 3.28, "resistivity_times_mean_free_path_1e-16_ohm_m2": 20.0, "lowest_plasma_frequency_eV": 2.89, "highest_plasma_frequency_eV": 2.93, "resistivity_times_mean_free_path_along_best_axis_1e-16_ohm_m2": 19.3, "resistivity_times_mean_free_path_along_worst_axis_1e-16_ohm_m2": 20.7}, "structure": {"origin_choice": 2, "cell": {"a": 7.708, "b": 8.28, "c": 6.568}, "sites": [["Cu", "4e", 0.25, 0.508, 0.006], ["Cu", "4f", 0.5176, 0.25, 0.5512], ["Te", "2a", 0.25, 0.25, 0.7714], ["Se", "2b", 0.25, 0.75, 0.2214], ["Se", "8g", 0.0021, 0.6061, 0.7727]], "relaxed_in": "r²SCAN", "starting_structure": "a calculated one from the Alexandria database"}, "ground_state": {"method": "r²SCAN", "program": "dft", "energy_above_hull_meV_per_atom": 101, "magnetic_order": "none"}, "notes_on_the_results": {"notes": ["The plasma frequency is 2.93 eV along c, 2.92 along a and 2.89 along b, with a root mean square of 2.91. On their own k-mesh, these sums have 0.63 states per eV and atom at the Fermi level.", "The resistivity times λ is 19.3 × 10⁻¹⁶ Ω m² along c, 19.9 along a and 20.7 along b, with a harmonic mean of 20.0."]}, "run_times": {"this_property": ["r²SCAN single point with band energies, 7 runs (20 atoms, 120 k-points): from 32 s (bands at 39 k-points) to 2.3 min (bands at 320 k-points) on 16 vCPUs, summing to 10 min.", "BoltzTraP2, band interpolation and Boltzmann transport, 4 runs (20 atoms, 10 bands): from 3 s (39 irreducible k-points) to 5 s (588 irreducible k-points) on 4 vCPUs (AMD EPYC), summing to 15 s.", "Together these used 2.8 vCPU-hours."]}}